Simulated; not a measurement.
{"formula": "SrMgSn(PO4)2", "space_group": "P-1", "property": "relaxed structure and formation energy", "method": {"name": "r²SCAN", "program": "dft", "known_error": "On oxides and halides in our tests, it missed measured formation enthalpies by 0.07 eV per atom and volumes by 1% on average. Its competing phases and elements may have used any of our builds. Put on one zero, their energies agreed within 0.13 meV per atom in nine of ten, but about one magnetic run in fifty ended in another state."}, "notes": ["The values with spin–orbit coupling rest on a further run, with no atom moved. All the others leave it out.", "The hull is built from a list of measured and predicted phases of these elements, in the same method. Most of those were relaxed by a learned potential and then loosely by DFT, which in a few left the potential's cell as it was.", "A label such as P1 counts that element's sites, in the structure's order.", "The gap in r²SCAN is typically 20 to 30% too narrow, by our tests."], "caution": "Some of these results are doubtful; see the notes after them.", "structure": {"cell": {"a": 5.392, "b": 8.338, "c": 10.251, "alpha": 119.42, "beta": 107.34, "gamma": 87.21}, "sites": [["Sr", "2i", 0.107, 0.2461, 0.5052], ["Mg", "2i", 0.3831, 0.19, 0.8863], ["Sn", "2i", -0.0181, 0.716, 0.878], ["P", "2i", 0.1814, 0.7302, 0.246], ["P", "2i", 0.4484, 0.754, 0.7361], ["O", "2i", 0.0513, 0.2975, 0.8994], ["O", "2i", 0.1625, 0.9044, 0.3923], ["O", "2i", 0.1404, 0.567, 0.2745], ["O", "2i", 0.312, 0.2564, 0.3198], ["O", "2i", 0.3124, 0.9256, 0.7532], ["O", "2i", 0.2394, 0.5892, 0.6327], ["O", "2i", 0.4424, 0.7242, 0.2132], ["O", "2i", 0.5859, 0.7683, 0.9012]], "relaxed_in": "r²SCAN", "before_relaxation": {"source": "a calculated one from the Materials Project", "space_group": "P-1", "cell": {"a": 5.611, "b": 7.154, "c": 10.056, "alpha": 107.49, "beta": 104.79, "gamma": 96.83}, "sites": [["Sr", "2i", 0.1984, 0.2511, 0.4625], ["Mg", "2i", 0.379, 0.2217, 0.8616], ["Sn", "2i", 0.0359, 0.7471, 0.9165], ["P", "2i", 0.1542, 0.7, 0.2865], ["P", "2i", 0.4638, 0.7672, 0.7816], ["O", "2i", 0.0655, 0.3248, 0.854], ["O", "2i", 0.1202, 0.8588, 0.4182], ["O", "2i", 0.121, 0.4872, 0.3028], ["O", "2i", 0.2699, 0.1173, 0.202], ["O", "2i", 0.2794, 0.9188, 0.8006], ["O", "2i", 0.3563, 0.6056, 0.6318], ["O", "2i", 0.418, 0.7491, 0.2678], ["O", "2i", 0.4891, 0.6891, 0.9144]]}}, "values": {"formation_energy_eV_per_atom": -2.628, "energy_above_hull_meV_per_atom": 46, "cohesive_energy_eV_per_atom": 5.42, "band_gap_eV": 3.97, "gap_is_direct": true, "least_direct_gap_eV": 3.97, "density_g_per_cm3": 3.67, "volume_Å3_per_atom": 14.63, "magnetic_order": "none", "formation_energy_with_spin_orbit_eV_per_atom": -2.626, "band_gap_with_spin_orbit_eV": 3.95, "least_direct_gap_with_spin_orbit_eV": 3.95, "dimensions_of_bonding": 3, "is_polar": false, "nearest_neighbours_Å": {"P–O": 1.51, "Mg–O": 1.92, "Sn–O": 2.09, "Sr–O": 2.5}, "neighbours": {"Sr": "8 O (7 at 2.50 to 2.73 and 1 at 3.08 Å)", "Mg": "4 O at 1.92 to 1.98 Å [MgO₄, with angles of 83 to 140°]", "Sn": "5 O (4 at 2.09 to 2.40 and 1 at 2.95 Å) [1 more O at 3.23 Å]", "P1 and P2": "4 O at 1.51 to 1.58 Å", "O1 and O8": "1 P at 1.56 to 1.58 Å, 1 Mg at 1.97 to 1.98 Å and 1 Sn at 2.22 to 2.40 Å", "O2": "1 P at 1.52 Å and 2 Sr at 2.54 and 2.68 Å", "O3 and O4": "1 P at 1.54 to 1.56 Å, 1 Sn at 2.09 to 2.28 Å and 1 Sr at 2.50 to 2.73 Å", "O5": "1 P at 1.53 Å, 1 Mg at 1.92 Å and 1 Sr at 2.68 Å", "O6": "1 P at 1.51 Å, 2 Sr at 2.52 and 2.73 Å and 1 Sn at 2.95 Å", "O7": "1 P at 1.53 Å, 1 Mg at 1.95 Å and 1 Sr at 3.08 Å"}, "shortest_distances_of_other_pairs_Å": {"Sn–P": 2.89, "Sr–P": 3.27, "Mg–Sn": 3.34, "Sr–Sn": 3.98, "Sr–Mg": 4.0}, "lowest_mixture_of_other_formulas": [{"formula": "SrMg3(P2O7)2", "space_group": "P2_1/c", "share_of_atoms": 0.564, "formation_energy_eV_per_atom": -2.845, "structure_is_by_analogy": true}, {"formula": "Sr2SnO(PO4)2", "space_group": "C2/c", "share_of_atoms": 0.359, "formation_energy_eV_per_atom": -2.779, "structure_is_by_analogy": true}, {"formula": "SnO2", "space_group": "P4_2/mnm", "share_of_atoms": 0.038, "formation_energy_eV_per_atom": -1.869, "structure_is_from": "the Materials Project"}, {"formula": "Sn", "share_of_atoms": 0.038}], "energy_above_that_mixture_meV_per_atom": 46}, "notes_on_the_results": {"notes": ["DFT reaches this structure both by itself and after a learned potential has taken the relaxation's first steps. No distortion of lower symmetry was looked for, except any that an order of spins or orbitals brings, so the crystal may be unstable against one.", "The crystal's relaxation moved far from the starting structure.", "Through its 8 O, Sr shares edges with 2 Sr, 2 Sn and 2 P, and corners with 2 Mg and 4 P. Through its 4 O, Mg shares an edge with 1 Sn, and corners with 2 Sr and 4 P. Through its 5 O, Sn shares edges with 2 Sr, 1 Mg and 1 P, and corners with 3 P. Through its 4 O, P1 shares an edge with 1 Sr, and corners with 2 Sr, 2 Mg and 2 Sn. Through its 4 O, P2 shares edges with 1 Sr and 1 Sn, and corners with 2 Sr, 2 Mg and 1 Sn.", "The formation energy is relative to fcc Sr (ferromagnetic in r²SCAN, unlike the real metal; the moments lower that metal by about 8 meV per Sr atom), hcp Mg, grey Sn, black P (measured enthalpies usually start from red P or else from white P, which lies higher) and O₂ molecules.", "No moments survive from a start with parallel spins.", "The band gap is direct, at the zone-boundary point k = (0.5, 0.5, −0.5). Here k is in the reciprocal axes of the conventional cell."]}, "run_times": {"relaxation_and_ground_state": ["The learned potential PET-MAD, first guess at the structure, which DFT may not use (26 atoms): 25 s on 4 vCPUs (AMD EPYC).", "r²SCAN single point, 3 runs (26 atoms): from 9 s (112 k-points) to 14 s (36 k-points, spin-polarised) on 16 vCPUs (AMD EPYC), summing to 36 s.", "r²SCAN single point (26 atoms, 16 k-points): 22 s on 4 vCPUs (Intel Xeon).", "r²SCAN relaxation, 3 runs (26 atoms): from 8 s (16 k-points, 2 steps) to 17 s (24 k-points, 12 steps) on 16 vCPUs (AMD EPYC), summing to 37 s.", "r²SCAN single point with band energies, 3 runs (26 atoms, 36 k-points): from 9 s (bands at 15 k-points) to 33 s (bands at 114 k-points) on 16 vCPUs (AMD EPYC), summing to 56 s.", "r²SCAN+SOC single point with band energies (26 atoms, 16 k-points, bands at 11 k-points): 22 s on 16 vCPUs (AMD EPYC).", "Together these used 43 vCPU-minutes."]}}